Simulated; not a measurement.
{"formula": "NiCl2", "space_group": "R-3m", "property": "relaxed structure and ground state", "method": {"name": "MS2", "program": "VASP 6.6.1", "in_general": "The crystal is relaxed with density functional theory in VASP, a plane-wave PAW code, using MS2, a meta-GGA functional, with spin. DFT starts from a learned potential's guess (PET-MAD or PET-OMat) where that lies near the starting structure, and from the starting structure too where the guess goes far. A few collinear magnetic orders are tried wherever a moment survives, and the relaxation keeps the starting symmetry unless such an order lowers it. All this is at 0 K, for perfectly ordered crystals, without zero-point energy, spin–orbit coupling, a Hubbard U or long-range dispersion forces. VASP gives the energies, forces and stresses, and our own optimiser moves the atoms and the cell, with the stress corrected for the finite cutoff. In our tests, runs on one structure settled in states up to 0.17 eV per atom apart, and volumes were up to 8% too small."}, "caution": "Some of these results are doubtful; see the notes after them.", "structure": {"cell": {"a": 3.467, "c": 18.535}, "sites": [["Ni", "3a", 0, 0, 0], ["Cl", "6c", 0, 0, 0.2623]], "relaxed_in": "MS2", "starting_structure": "a measured one from the Crystallography Open Database", "before_relaxation": {"space_group": "R-3m", "cell": {"a": 3.483, "c": 17.4}, "sites": [["Ni", "3a", 0, 0, 0], ["Cl", "6c", 0, 0, 0.2551]]}}, "values": {"volume_Å3_per_atom": 21.43, "density_g_per_cm3": 3.35, "formation_energy_eV_per_atom": -0.977, "band_gap_eV": 2.44, "least_direct_gap_eV": 3.15, "magnetic_order": "ferromagnetic", "net_spin_moment_μB_per_formula_unit": 2.0, "largest_atomic_spin_moment_μB": 1.61}, "measured": ["Measured at an unlisted temperature: a = 3.483 Å and c = 17.400 Å (Ferrari et al., Acta Crystallographica 16, 846, 1963; COD 2310380). The relaxed volume is 5.5% larger. In the measured cell, the relaxed fractional coordinates put every atom within 0.13 Å of its measured place."], "notes_on_the_results": {"notes": ["Relaxed NiCl₂: space group R-3m, 3 atoms in the primitive cell, 21.43 Å³ per atom, 3.35 g/cm³", "Neighbours: Ni has 6 Cl at 2.40 Å [NiCl₆ octahedron]. Cl has 3 Ni at 2.40 Å. The shortest Ni–Ni distance is 3.47 Å.", "The strongest bonds, judged by their lengths, form layers, and the shortest contact between those is Cl–Cl at 4.07 Å.", "Formation energy: −0.977 eV per atom, from ferromagnetic fcc Ni (space group Fm-3m) and Cl₂ molecules.", "Magnetism: undecided, since the lowest states are too close to rank with confidence. One has opposed spins and no net moment, and the results here are for another, which is ferromagnetic, with a net moment of 2.00 μB per formula unit (μ₀M = 0.363 T). The moments within atomic spheres, whose radii are about 0.4 of each atom's shortest bond and so grow with it, are Ni 1.61, Cl 0.15 μB.", "No state is clearly lower than this one, of those found from nine collinear starts. On the structure relaxed from parallel spins, rougher runs with fewer k-points give the states these energies in meV per Ni, by the share of Ni–Ni pairs that are opposed: none at 3.47 Å and all at 6.48 Å, −0.4; parallel, 0; none at 3.47 Å and half at 6.48 Å, 0.0; 1/3 at 3.47 Å and 1/6 at 6.48 Å, +5.1. With each relaxed and with the full k-points, the best other state lies 0.4 meV per Ni lower. That is within these runs' error, and here parallel spins are shown. The gap depends on the order: in MS2 and on the same k-points, the other state, with opposed spins and no net moment, has a gap that is 0.05 eV wider. In the rougher runs, an opposed order at +5.1 meV per Ni has a gap in MS2 that is 0.15 eV wider than parallel spins'. The list leaves out further states, from +13.5 up.", "Band gap (MS2): 2.44 eV, from the top of the valence bands at the zone-boundary point k = (0, 0, 1.5) in the majority spin to the bottom of the conduction bands at a point near k = (0.22, 0, 1.06) in the other. The least direct gap within one spin is 3.15 eV, at a point near k = (0.2, 0, 1.1). Here k is in the reciprocal axes of the conventional cell."]}, "run_times": {"this_calculation": ["VASP, MS2 single point, 13 runs (light settings): from 35 s (3 atoms, 64 k-points) to 7.4 min (12 atoms, 32 k-points, spin-polarised) on 4 vCPUs (AMD EPYC), summing to 29 min.", "VASP, MS2 single point (12 atoms, 64 k-points, spin-polarised, light settings): 4.8 min on 16 vCPUs (AMD EPYC).", "The learned potential PET-OMat, finite-difference Hessian to precondition DFT's relaxation, 4 runs: from 6 s to 12 s (both of those: 3 atoms) on 4 vCPUs, summing to 35 s.", "VASP, MS2 relaxation, 4 runs (spin-polarised): from 4.5 min (3 atoms, 432 k-points, 3 steps) to 11 min (6 atoms, 196 k-points, 3 steps) on 16 vCPUs (AMD EPYC), summing to 32 min.", "VASP, MS2 single point with band energies (3 atoms, 392 k-points, bands at 159 k-points, spin-polarised): 3.9 min on 16 vCPUs (Intel Xeon).", "Together these used 13 vCPU-hours."]}}